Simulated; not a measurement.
{"formula": "Mn2C", "space_group": "Pnnm", "property": "Raman spectrum", "method": {"name": "harmonic modes at Γ, from force constants by displacements in r²SCAN", "program": "The DFT code, with our own scripts for the modes and their symmetries", "known_error": "In our tests on 8 metals, half of 23 measured Raman lines were met within 2.1%, but three were 13 to 15% off."}, "notes": ["The lines' areas aren't calculated.", "Scattering by magnons is left out.", "The k-points can move a metal's low modes far: in our tests a denser mesh raised one by half in one metal, and made a large imaginary one real in another.", "The remaining notes are on the crystal's structure and ground state.", "r²SCAN can give a metal moments that are too large, or that the real one lacks, and can choose the wrong order."], "caution": "Some of these results are doubtful; see the notes after them.", "values": {"lines_allowed_by_symmetry": 6, "strongest_line_cm-1": null, "strongest_line_percent_of_area": null, "strongest_line_efficiency_1e-9_per_cm_per_sr": null, "total_efficiency_1e-9_per_cm_per_sr": null, "lines": [{"frequency_cm-1": 66, "symmetry": "Ag", "kinetic_energy_and_motion": "Mn 100%"}, {"frequency_cm-1": 194, "symmetry": "B1g", "kinetic_energy_and_motion": "Mn 100%"}, {"frequency_cm-1": 238, "symmetry": "B3g", "kinetic_energy_and_motion": "Mn 100%"}, {"frequency_cm-1": 242, "symmetry": "B2g", "kinetic_energy_and_motion": "Mn 100%"}, {"frequency_cm-1": 300, "symmetry": "Ag", "kinetic_energy_and_motion": "Mn 100%"}, {"frequency_cm-1": 402, "symmetry": "B1g", "kinetic_energy_and_motion": "Mn 100%"}], "optical_modes_by_where_symmetry_allows_them": {"Raman": "2Ag + 2B1g + B2g + B3g", "infrared": "B1u + 3B2u + 3B3u", "neither Raman nor infrared": "2Au"}}, "structure": {"cell": {"a": 4.606, "b": 4.713, "c": 2.92}, "sites": [["Mn", "4g", 0.287, 0.3119, 0], ["C", "2a", 0, 0, 0]], "relaxed_in": "r²SCAN", "starting_structure": "a calculated one, made by putting other elements into a structure from the Materials Project or the Crystallography Open Database and relaxing it with the learned potential PET-OMat"}, "ground_state": {"method": "r²SCAN", "program": "dft", "energy_above_hull_meV_per_atom": 0, "magnetic_order": "ferromagnetic"}, "notes_on_the_results": {"notes": ["In r²SCAN the crystal has no gap, so any laser would be in resonance.", "A separate calculation of its harmonic spectrum, by frozen waves, found no imaginary mode at its own wavevectors."]}, "run_times": {"this_property": ["r²SCAN finite-difference Γ-point phonons with their ground state (6 atoms, 1,344 k-points, spin-polarised): 5.2 min on 16 vCPUs (Intel Xeon)."]}}